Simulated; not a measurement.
{"formula": "Sr3Rh4Ge4", "space_group": "I-43m", "property": "Bader charges", "method": {"name": "r²SCAN, with Bader's analysis of the density", "program": "our DFT code", "known_error": "In our tests on over 100 crystals, our DFT code's and VASP's mean charges of an element differed by 0.01 e in the median, and by about 0.3 e at most, in perchlorates, where our DFT code's match a calculation with all the electrons."}, "notes": ["A Bader charge is not an oxidation state: in a salt it's usually smaller, and in an alloy it also counts how the atoms share the space.", "Our own script averages the atoms' charges, and gives any maximum of the density on a bond between two like atoms of a non-metal or metalloid to those atoms.", "Electrons between the atoms, as in an electride, count as an atom's unless the density has a maximum there."], "structure": {"cell": {"a": 7.706}, "sites": [["Sr", "6b", 0, 0.5, 0.5], ["Rh", "8c", 0.1337, 0.1337, 0.1337], ["Ge", "8c", 0.3146, 0.3146, 0.3146]], "relaxed_in": "r²SCAN", "starting_structure": "a calculated one, made by putting other elements into a structure from the Materials Project or the Crystallography Open Database and relaxing it with the learned potential PET-OMat"}, "values": {"mean_charges_e": {"Sr": 1.37, "Rh": -0.79, "Ge": -0.24}, "mean_basin_volumes_Å3": {"Sr": 18.9, "Rh": 21.4, "Ge": 21.6}}, "ground_state": {"method": "r²SCAN", "program": "our DFT code", "energy_above_hull_meV_per_atom": 11, "magnetic_order": "none"}, "run_times": {"this_property": ["Our DFT code, r²SCAN single point with Bader charges (11 atoms, 8×8×8 k-mesh): 29 s on 4 vCPUs (AMD EPYC)."]}}